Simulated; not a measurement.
{"material": "amorphous Ge₂Y₂O₇ on 4H-SiC", "family": "amorphous insulators on GaN and silicon carbide", "design": {"channel": "4H-SiC", "host": "Y", "guest": "Ge", "share": 0.5, "nitrogen": 0}, "what": "one cell of amorphous Ge₂Y₂O₇", "formula": "Y20Ge20O70", "method": "Quenched from the melt with the learned potential PET-MAD, which also gave the vibrations, and relaxed with its cell in r²SCAN (our DFT code). The gap with vibrations is from one snapshot, so its difference from the gap at rest is noisy. A gap is at Γ. It passes over one filled level for every 20 anions, and up to as many empty ones that are spread over fewer than ten atoms. The optical permittivity is from r²SCAN in VASP.", "check_against_measurements": {"summary": "Barriers for holes were compared with 18 photoemission values from three groups, mostly of simple oxides on GaN. A change of insulator within one group's values was 0.63 eV off, against 1.03 eV for predicting no change, but among the metal oxides alone it was hardly better than predicting no change. Barriers for electrons failed the same check (1.6 eV off, no better than no change), and oxynitrides, the interface's own dipole and the other properties are unchecked.", "properties": {"barrier for holes": {"bar": "missed, with an error in a change of 0.63 eV, where 0.5 was allowed and predicting no change gives 1.03", "least_change_taken_as_resolved": "0.65 eV"}}, "failed": {"barrier for electrons": "an error in a change of 1.63 eV, against a bar of 0.50 and 1.60 for predicting no change"}}, "known_limit": "Against 12 measured cases on GaN and SiC, ten of this method's conduction edges were within about 0.8 eV, as often high as low. MgO's was about 3 eV too low, and that of an oxide of Al and Ti 1.5 eV too high. So a change in the barrier for electrons between insulators was no better than predicting none.", "caveats": ["By our own rule, a cell is partly crystallised if its cations' strongest Bragg peak is over half a perfect crystal's. Glassy ones have 0.15 to 0.4 of it, and some lie between.", "The hybrid's gaps of these glasses can miss those of real films by about 2 eV either way. Silica's is 9.9 eV against a measured 8.9 (Afanas'ev and Stesmans, 2000), and MgO's barriers on GaN are 2.3 eV for holes and 0.1 for electrons, against a measured 1.2 and 2.8 (Supardan and colleagues, 2019)."], "quench_ps": 14.1, "partly_crystallised": false, "density_g_cm3": 4.696, "optical_permittivity_zz": 3.293, "gap_ev": {"r2scan": 3.8, "hse06": 4.908, "dielectric_dependent_pbe0": 6.185, "dielectric_dependent_pbe0_with_vibrations": 6.142}, "cations": {"Ge": {"anions_around": 4.15, "median_bond_angstrom": 1.766}, "Y": {"anions_around": 6.95, "median_bond_angstrom": 2.332}}, "largest_force_left_ev_angstrom": 0.057, "structure_from_learned_potential": {"lattice_angstrom": [[11.565, 0.0, 0.0], [0.0, 11.565, 0.0], [0.0, 0.0, 11.565]], "sites_fractional": [["O", 0.1198, 0.0954, 0.1083], ["O", 0.9789, 0.4174, 0.8961], ["O", 0.3067, 0.4188, 0.6989], ["O", 0.6455, 0.8982, 0.2703], ["O", 0.0606, 0.9963, 0.5597], ["Ge", 0.294, 0.7516, 0.1593], ["O", 0.8798, 0.2762, 0.0656], ["O", 0.315, 0.5291, 0.446], ["O", 0.3614, 0.2852, 0.3828], ["Y", 0.1173, 0.5666, 0.9427], ["O", 0.7762, 0.8143, 0.8582], ["Ge", 0.8365, 0.7393, 0.9779], ["O", 0.6825, 0.1778, 0.9384], ["O", 0.8698, 0.8132, 0.102], ["Ge", 0.763, 0.1406, 0.5386], ["O", 0.8208, 0.3968, 0.6752], ["Ge", 0.9392, 0.3647, 0.7632], ["Y", 0.5109, 0.146, 0.0578], ["Ge", 0.0752, 0.7646, 0.3549], ["Y", 0.1662, 0.5061, 0.5971], ["Ge", 0.9038, 0.6186, 0.4468], ["O", 0.3788, 0.837, 0.8082], ["O", 0.7972, 0.509, 0.4197], ["Ge", 0.0777, 0.7706, 0.7767], ["O", 0.7532, 0.2553, 0.4364], ["O", 0.2126, 0.3991, 0.9486], ["O", 0.0525, 0.8258, 0.9148], ["O", 0.4163, 0.7493, 0.2532], ["O", 0.561, 0.9722, 0.7155], ["O", 0.8383, 0.9868, 0.7261], ["O", 0.2751, 0.0308, 0.9499], ["Ge", 0.6773, 0.5163, 0.3164], ["O", 0.4809, 0.0973, 0.5166], ["O", 0.3147, 0.6059, 0.8976], ["O", 0.9815, 0.5437, 0.548], ["O", 0.1306, 0.7555, 0.5015], ["Y", 0.5825, 0.7551, 0.1471], ["Y", 0.8523, 0.4809, 0.042], ["Y", 0.7899, 0.2455, 0.2497], ["O", 0.5574, 0.4652, 0.6328], ["Y", 0.1522, 0.5124, 0.2438], ["O", 0.9558, 0.7682, 0.6848], ["O", 0.0055, 0.6291, 0.3257], ["O", 0.4935, 0.4723, 0.8494], ["O", 0.1617, 0.131, 0.3858], ["Y", 0.0072, 0.0906, 0.7312], ["O", 0.2949, 0.9165, 0.4821], ["Ge", 0.8282, 0.8377, 0.7112], ["Y", 0.3598, 0.7224, 0.4373], ["O", 0.3709, 0.0691, 0.1848], ["O", 0.1624, 0.3161, 0.2019], ["O", 0.0316, 0.8945, 0.299], ["O", 0.3914, 0.6458, 0.6512], ["Y", 0.3531, 0.0992, 0.3889], ["Ge", 0.2532, 0.0248, 0.1006], ["O", 0.8743, 0.763, 0.4473], ["Y", 0.6432, 0.3487, 0.7486], ["Y", 0.9175, 0.3582, 0.5059], ["Ge", 0.5062, 0.1093, 0.662], ["O", 0.2244, 0.629, 0.0988], ["O", 0.0316, 0.4773, 0.1046], ["O", 0.5011, 0.0171, 0.9258], ["Y", 0.9699, 0.0464, 0.3992], ["Y", 0.696, 0.8278, 0.4354], ["O", 0.7102, 0.4583, 0.9051], ["Y", 0.6858, 0.9937, 0.8674], ["O", 0.1723, 0.8757, 0.7148], ["O", 0.8887, 0.0452, 0.9589], ["O", 0.5498, 0.6965, 0.8597], ["Y", 0.3005, 0.2627, 0.8219], ["Ge", 0.3966, 0.4282, 0.3592], ["O", 0.881, 0.2255, 0.8127], ["O", 0.208, 0.8802, 0.1318], ["Ge", 0.7176, 0.9947, 0.181], ["O", 0.405, 0.7925, 0.0427], ["O", 0.9128, 0.1695, 0.5736], ["O", 0.7794, 0.0098, 0.463], ["Ge", 0.8331, 0.1848, 0.9541], ["Ge", 0.4016, 0.7224, 0.9082], ["Y", 0.0028, 0.9379, 0.0827], ["Ge", 0.1708, 0.895, 0.5637], ["Ge", 0.4323, 0.5071, 0.7032], ["Ge", 0.377, 0.9848, 0.8473], ["O", 0.348, 0.0712, 0.7276], ["O", 0.7161, 0.6533, 0.0252], ["O", 0.4065, 0.2763, 0.9906], ["O", 0.1065, 0.3936, 0.4196], ["Ge", 0.6042, 0.5646, 0.9334], ["O", 0.3456, 0.4697, 0.2223], ["O", 0.6655, 0.6643, 0.2967], ["Y", 0.5278, 0.786, 0.6741], ["O", 0.122, 0.1909, 0.8462], ["O", 0.5217, 0.5748, 0.0612], ["O", 0.1251, 0.6282, 0.7556], ["O", 0.8587, 0.044, 0.2139], ["Ge", 0.1187, 0.2658, 0.3349], ["O", 0.5219, 0.7888, 0.4912], ["O", 0.6689, 0.1664, 0.6531], ["O", 0.666, 0.9328, 0.0522], ["O", 0.2091, 0.7166, 0.2972], ["Y", 0.0869, 0.2839, 0.0246], ["O", 0.5491, 0.452, 0.363], ["O", 0.6475, 0.1339, 0.1929], ["Y", 0.3729, 0.4587, 0.0325], ["O", 0.052, 0.3546, 0.6621], ["O", 0.7142, 0.7861, 0.6306], ["O", 0.4867, 0.2349, 0.7474], ["O", 0.7412, 0.4301, 0.2067], ["O", 0.9285, 0.6284, 0.9416], ["O", 0.9639, 0.2363, 0.335]]}, "structure_after_r2scan": {"lattice_angstrom": [[11.539, 0.063, 0.023], [0.063, 11.543, -0.197], [0.023, -0.197, 11.554]], "sites_fractional": [["O", 0.1171, 0.0964, 0.1097], ["O", 0.98, 0.4173, 0.8979], ["O", 0.3066, 0.4159, 0.6968], ["O", 0.6462, 0.9016, 0.27], ["O", 0.0625, 0.0006, 0.5579], ["Ge", 0.2928, 0.7525, 0.16], ["O", 0.8805, 0.2781, 0.0656], ["O", 0.3136, 0.5305, 0.4457], ["O", 0.3691, 0.2853, 0.3833], ["Y", 0.1183, 0.5676, 0.9422], ["O", 0.7754, 0.8125, 0.8561], ["Ge", 0.8336, 0.7403, 0.9765], ["O", 0.6829, 0.177, 0.9394], ["O", 0.8653, 0.8189, 0.1005], ["Ge", 0.7624, 0.1429, 0.5364], ["O", 0.8196, 0.3975, 0.6783], ["Ge", 0.9384, 0.3642, 0.7643], ["Y", 0.509, 0.1467, 0.0593], ["Ge", 0.0723, 0.7658, 0.3565], ["Y", 0.1669, 0.5032, 0.5954], ["Ge", 0.9045, 0.6215, 0.4509], ["O", 0.3788, 0.8341, 0.8063], ["O", 0.7958, 0.5142, 0.422], ["Ge", 0.0813, 0.7713, 0.778], ["O", 0.7526, 0.2564, 0.4367], ["O", 0.2132, 0.3986, 0.947], ["O", 0.0569, 0.8222, 0.9192], ["O", 0.4151, 0.7535, 0.2539], ["O", 0.563, 0.9674, 0.7119], ["O", 0.8376, 0.9826, 0.7241], ["O", 0.2686, 0.0248, 0.949], ["Ge", 0.6776, 0.5214, 0.3179], ["O", 0.4835, 0.0928, 0.5147], ["O", 0.3148, 0.605, 0.8962], ["O", 0.9802, 0.5458, 0.5507], ["O", 0.1302, 0.7586, 0.5018], ["Y", 0.5808, 0.7574, 0.1473], ["Y", 0.8534, 0.4835, 0.0443], ["Y", 0.7896, 0.249, 0.249], ["O", 0.5576, 0.4536, 0.6317], ["Y", 0.1546, 0.5122, 0.2446], ["O", 0.9596, 0.7652, 0.6864], ["O", 0.0063, 0.6273, 0.3292], ["O", 0.4945, 0.4701, 0.8491], ["O", 0.1637, 0.1329, 0.3833], ["Y", 0.0048, 0.0882, 0.7311], ["O", 0.2961, 0.9165, 0.4844], ["Ge", 0.8293, 0.8329, 0.7094], ["Y", 0.3596, 0.7238, 0.4358], ["O", 0.3696, 0.0692, 0.1823], ["O", 0.1626, 0.3165, 0.2018], ["O", 0.0279, 0.8937, 0.2995], ["O", 0.3968, 0.6406, 0.6541], ["Y", 0.3554, 0.1001, 0.3875], ["Ge", 0.2506, 0.0237, 0.1002], ["O", 0.8762, 0.767, 0.449], ["Y", 0.643, 0.3436, 0.7507], ["Y", 0.9159, 0.3609, 0.5081], ["Ge", 0.5066, 0.1034, 0.6611], ["O", 0.2287, 0.6248, 0.0995], ["O", 0.0333, 0.4795, 0.105], ["O", 0.4973, 0.0185, 0.9225], ["Y", 0.9701, 0.0499, 0.3988], ["Y", 0.695, 0.8316, 0.435], ["O", 0.7107, 0.4545, 0.9082], ["Y", 0.6835, 0.993, 0.8662], ["O", 0.1675, 0.8819, 0.7171], ["O", 0.8931, 0.0465, 0.9541], ["O", 0.5504, 0.6936, 0.8625], ["Y", 0.3, 0.2635, 0.819], ["Ge", 0.3992, 0.4282, 0.3597], ["O", 0.8783, 0.2268, 0.8124], ["O", 0.2063, 0.881, 0.1341], ["Ge", 0.7155, 0.9981, 0.1814], ["O", 0.4032, 0.7922, 0.0432], ["O", 0.9117, 0.171, 0.5734], ["O", 0.7804, 0.0104, 0.4597], ["Ge", 0.8335, 0.1853, 0.9532], ["Ge", 0.4006, 0.7222, 0.9062], ["Y", 0.0012, 0.9398, 0.0809], ["Ge", 0.1715, 0.8978, 0.5654], ["Ge", 0.4333, 0.5016, 0.7026], ["Ge", 0.3728, 0.9835, 0.8451], ["O", 0.347, 0.0669, 0.7252], ["O", 0.7147, 0.6555, 0.0246], ["O", 0.4056, 0.2753, 0.9894], ["O", 0.1077, 0.3937, 0.4223], ["Ge", 0.6041, 0.5627, 0.9355], ["O", 0.3488, 0.466, 0.2228], ["O", 0.6654, 0.6686, 0.2962], ["Y", 0.5323, 0.7778, 0.6744], ["O", 0.1209, 0.1907, 0.8441], ["O", 0.5228, 0.5737, 0.0646], ["O", 0.1298, 0.6286, 0.7554], ["O", 0.8572, 0.0481, 0.2116], ["Ge", 0.1181, 0.2661, 0.333], ["O", 0.5226, 0.786, 0.4926], ["O", 0.669, 0.1626, 0.6533], ["O", 0.6617, 0.9389, 0.0507], ["O", 0.2073, 0.7183, 0.2963], ["Y", 0.0872, 0.2849, 0.0234], ["O", 0.551, 0.4566, 0.3645], ["O", 0.6452, 0.1386, 0.196], ["Y", 0.3732, 0.4597, 0.0328], ["O", 0.0512, 0.3564, 0.662], ["O", 0.7176, 0.7766, 0.628], ["O", 0.4854, 0.231, 0.748], ["O", 0.7434, 0.434, 0.207], ["O", 0.9282, 0.6283, 0.9427], ["O", 0.9637, 0.2386, 0.3345]]}, "run_times": ["r²SCAN and HSE06 on the channel's crystal in our DFT code (8 atoms): 8 s on 16 vCPUs (Intel Xeon).", "melt, quench and vibrations of the glass with PET-MAD, 6 runs (110 atoms): 1,279 to 2,156 s each on 4 vCPUs (AMD EPYC, Intel Xeon).", "r²SCAN relaxation of the glass in our DFT code, 6 runs (110 atoms): 194 to 451 s each on 16 vCPUs (AMD EPYC, Intel Xeon).", "levels of the glass in our DFT code, once with HSE06 and twice with dielectric-dependent PBE0, 6 runs (110 atoms): 304 to 824 s each on 16 vCPUs (AMD EPYC, Intel Xeon).", "melt and quench of the insulator on the channel with PET-MAD, 10 runs (279 atoms): 930 to 4,121 s each on 16 vCPUs (AMD EPYC).", "r²SCAN relaxation of the stack in our DFT code, 10 runs (375 atoms): 166 to 498 s each on 16 vCPUs (AMD EPYC, Intel Xeon)."]}